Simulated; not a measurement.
{"formula": "KSrHgBi", "space_group": "F-43m", "property": "refractive index and optical absorption", "method": {"name": "r²SCAN with spin–orbit coupling, by independent particles, with the shift that would give HSE06's gap without the coupling, and without excitons, local fields or phonons", "program": "dft", "known_error": "In our tests it missed 15 measured gaps of compounds of Tl, Pb or Bi by 0.4 eV on average, mostly too low, and eight refractive indices were 4% too high."}, "notes": ["Each transition is smeared by 0.1 eV, which limits how well an onset is placed.", "The remaining notes are on the crystal's structure and ground state.", "The ground state's two gaps alone don't show whether spin–orbit coupling has inverted the bands.", "Without spin–orbit coupling, the gap in r²SCAN+rVV10 of a compound of Pb, Bi or Po can be far wider than the real one, as it is in PbTe and Bi₂Te₃.", "With spin–orbit coupling a gap in r²SCAN+rVV10 is usually too narrow, unless the bands are inverted, so it needn't be nearer the real one than the gap without."], "caution": "Some of these results are doubtful; see the notes after them.", "structure": {"cell": {"a": 8.12}, "sites": [["K", "4a", 0, 0, 0], ["Sr", "4b", 0.5, 0.5, 0.5], ["Hg", "4c", 0.25, 0.25, 0.25], ["Bi", "4d", 0.75, 0.75, 0.75]], "relaxed_in": "r²SCAN+rVV10", "starting_structure": "a calculated one from the Open Quantum Materials Database"}, "values": {"refractive_index_at_long_wavelengths": 4.8, "electronic_permittivity": 23.0, "refractive_index_at_589_nm": 2.09, "abbe_number": null, "onset_of_direct_absorption_at_1_per_μm_eV": 0.56, "onset_above_band_gap_eV": 0.0, "onset_of_direct_absorption_at_10_per_μm_eV": 0.89, "direct_absorption_at_589_nm_per_μm": 74, "efficiency_of_an_ideal_solar_cell_0.5_μm_thick_by_direct_absorption_percent": 17.2}, "ground_state": {"method": "r²SCAN+rVV10", "program": "dft", "energy_above_hull_meV_per_atom": 0, "magnetic_order": "none"}, "notes_on_the_results": {"notes": ["Every transition is moved up by 0.01 eV, which without the coupling would make the least direct gap 1.08 eV, as in HSE06. The coupling narrows r²SCAN's least direct gap by 0.52 eV, to 0.55 eV, which the shift makes 0.56 eV. It narrows r²SCAN's band gap by 0.51 eV, and the same change turns the 1.07 eV in HSE06 into 0.56 eV.", "Up to 8 eV, the mean ε₂, smoothed by 0.1 eV, has peaks of 33 at 1.2 eV, 5.1 at 6.0 eV and 3.0 at 7.3 eV.", "Light of 589 nm lies above the direct gap, so the index there is the real part of a complex one, which we haven't tested and which can change fast with the wavelength. The index doesn't rise from 656 nm to 486, where it is 3.02 and 1.47, so it has no Abbe number.", "Sunlight (AM1.5G) offers 64.4 mA/cm² above the band gap of 0.56 eV, of which a film 500 nm thick on a mirror, with no reflection at its front, absorbs 63.6. With only the radiative loss of a perfect absorber with that gap, a film's efficiency would be 17.2%.", "Without the coupling, by the same functional and shift, absorption would reach 1 per μm at 1.14 eV, which is 0.07 eV above its band gap of 1.07 eV; at 589 nm the absorption would be 106 per μm and the index 3.65; a film's efficiency would be 30.8%."]}, "run_times": {"this_property": ["r²SCAN single point, 2 runs (4 atoms): 5 s (4×4×4 k-mesh) and 6 s (7×7×7 k-mesh) on 4 vCPUs (AMD EPYC).", "r²SCAN single point with band energies, 4 runs (4 atoms, 4×4×4 k-mesh): from 4 s (bands at 18 k-points) to 9 s (bands at 33 k-points) on 4 vCPUs (AMD EPYC), summing to 22 s.", "HSE06 single point with band energies (4 atoms, 5×5×5 k-mesh, bands at 6 k-points): 10 s on 16 vCPUs (AMD EPYC).", "r²SCAN+SOC single point with band energies (4 atoms, 4×4×4 k-mesh, with a search for the band edges over many further k-points): 8 s on 16 vCPUs (AMD EPYC).", "r²SCAN+SOC ground state and band symmetries (4 atoms, 4×4×4 k-mesh): 12 s on 16 vCPUs (AMD EPYC).", "r²SCAN+SOC single point with independent-particle optics (4 atoms, 6×6×6 k-mesh, 30×30×30 k-mesh for the optics, 112 bands): 6.8 min on 16 vCPUs (Intel Xeon).", "r²SCAN single point with independent-particle optics (4 atoms, 6×6×6 k-mesh, 30×30×30 k-mesh for the optics, 56 bands): 27 s on 16 vCPUs (AMD EPYC).", "r²SCAN single point with independent-particle optics (4 atoms, 5×5×5 k-mesh, 56 bands, k·p interpolation between the k-points): 16 s on 4 vCPUs (AMD EPYC).", "Together these used 2.1 vCPU-hours."]}}